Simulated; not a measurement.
{"formula": "Ba3SnN", "space_group": "P6_3/mmc", "property": "relaxed structure and formation energy", "method": {"name": "r²SCAN+rVV10", "program": "dft"}, "notes": ["A learned potential took the relaxation's first steps, and DFT finished it. No distortion of lower symmetry was looked for, except any that an order of spins or orbitals brings, so the crystal may be unstable against one.", "The values with spin–orbit coupling rest on a further run, with no atom moved and the spins started along c. All the others leave it out.", "The hull is built from a list of measured and predicted phases of these elements, in the same method. Most of those were relaxed by a learned potential and then loosely by DFT, which in a few left the potential's cell as it was.", "The states at the Fermi level are averaged over about 0.1 eV.", "The formation energy is relative to bcc Ba, grey Sn and N₂ molecules.", "Our list of phases has no other structure of this formula, so none was compared."], "caution": "Some of these results are doubtful; see the notes after them.", "values": {"formation_energy_eV_per_atom": -0.781, "energy_above_hull_meV_per_atom": 13, "cohesive_energy_eV_per_atom": 3.77, "band_gap_eV": 0.0, "states_at_fermi_level_per_eV_per_atom": 0.65, "unenhanced_sommerfeld_coefficient_mJ_per_K2_per_mol_of_atoms": 1.53, "density_g_per_cm3": 5.37, "volume_Å3_per_atom": 33.66, "magnetic_order": "ferromagnetic", "kind_of_order_is_decided_in_this_method": true, "net_moment_μB_per_formula_unit": 0.8, "formation_energy_with_spin_orbit_eV_per_atom": -0.785, "band_gap_with_spin_orbit_eV": 0.0, "states_at_fermi_level_with_spin_orbit_per_eV_per_atom": 0.69, "dimensions_of_bonding": 3, "is_polar": false, "nearest_neighbours_Å": {"Ba–N": 2.68, "Ba–Sn": 3.82}, "neighbours": {"Ba": "2 N at 2.68 Å (77° apart), 8 Ba (2 at 3.63, 4 at 3.93 and 2 at 4.01 Å) and 4 Sn (2 at 3.82 and 2 at 4.06 Å)", "Sn": "12 Ba (6 at 3.82 and 6 at 4.06 Å) [anticuboctahedron]", "N": "6 Ba at 2.68 Å [NBa₆ octahedron, angles 85 to 95°]"}, "lowest_mixture_of_other_formulas": [{"formula": "Ba9Sn3N2", "space_group": "P-3m1", "share_of_atoms": 0.84, "formation_energy_eV_per_atom": -0.795, "structure_is_from": "Alexandria"}, {"formula": "BaN2", "space_group": "C2/c", "share_of_atoms": 0.12, "formation_energy_eV_per_atom": -0.758, "structure_is_from": "the Materials Project"}, {"formula": "BaSn", "space_group": "Cmcm", "share_of_atoms": 0.04, "formation_energy_eV_per_atom": -0.87, "structure_is_from": "the Materials Project"}], "energy_above_that_mixture_meV_per_atom": 13}, "structure": {"cell": {"a": 7.641, "c": 6.657}, "sites": [["Ba", "6h", 0.8417, 0.6834, 0.25], ["Sn", "2c", "1/3", "2/3", 0.25], ["N", "2a", 0, 0, 0]], "relaxed_in": "r²SCAN+rVV10", "before_relaxation": {"source": "a calculated one, made by putting other elements into a structure from the Materials Project or the Crystallography Open Database and relaxing it with the learned potential PET-OMat", "space_group": "P6_3/mmc", "cell": {"a": 7.773, "c": 6.809}, "sites": [["Ba", "6h", 0.8426, 0.6852, 0.25], ["Sn", "2c", "1/3", "2/3", 0.25], ["N", "2a", 0, 0, 0]]}}, "notes_on_the_results": {"notes": ["The relaxed crystal is itself among the listed phases, one from Alexandria.", "DFT often gives a metal weak moments that the real one lacks, so this one's may not be real."], "on_the_method": {"known_error": "On compounds with a large volume per atom in our tests, it missed measured formation enthalpies by 0.06 eV per atom and volumes by 1.7% on average. Its competing phases and elements may have used any of our builds. Put on one zero, their energies agreed within 0.13 meV per atom in nine of ten, but about one magnetic run in fifty ended in another state."}}, "run_times": {"relaxation_and_ground_state": ["The learned potential PET-MAD, first guess at the structure, which DFT may not use (10 atoms): 13 s on 4 vCPUs (Intel Xeon).", "r²SCAN+rVV10 single point (10 atoms, 36 k-points, spin-polarised): 16 s on 4 vCPUs (AMD EPYC).", "r²SCAN+rVV10 relaxation (10 atoms, 150 k-points, spin-polarised, 5 steps): 23 s on 16 vCPUs (Intel Xeon).", "r²SCAN+rVV10 single point, 3 runs (10 atoms, 150 k-points, light settings): from 10 s to 34 s (spin-polarised) on 4 vCPUs (AMD EPYC), summing to 59 s.", "r²SCAN+rVV10 single point, 7 runs (spin-polarised): from 8 s (10 atoms, 6×6×6 k-mesh, light settings) to 40 s (20 atoms, 192 k-points) on 16 vCPUs (AMD EPYC), summing to 2.3 min.", "r²SCAN+rVV10 single point with band energies (10 atoms, 384 k-points, bands at 84 k-points, spin-polarised): 22 s on 16 vCPUs (AMD EPYC).", "r²SCAN+rVV10 single point with density of states (10 atoms, 80 k-points, 640-point k-mesh for the density of states, spin-polarised): 16 s on 16 vCPUs (AMD EPYC).", "r²SCAN+rVV10+SOC single point with density of states (10 atoms, 80 k-points, 640-point k-mesh for the density of states): 28 s on 16 vCPUs (AMD EPYC).", "Together these used 67 vCPU-minutes."]}}